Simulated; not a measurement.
{"property": "hyperfine couplings of a paramagnetic defect, as ESR and ENDOR would see them", "host": "β-Ga₂O₃", "formula": "Ga2O3", "defect": "Al on a site of Ga next to Li on a site of Ga", "symbol": "Al_Ga–Li_Ga", "charge": 1, "spin_S": "3/2", "lies_on": "site 1 of Ga's 2 kinds (4 O at a mean 1.84 Å in the crystal) and site 2 of Ga's 2 kinds (6 O at a mean 2.00 Å in the crystal)", "method": "Every coupling is calculated by DFT, and not measured, in the plane-wave PAW program VASP 6.6.1 (a patched build), with the tensors as in Szász, Hornos, Marsman and Gali (Phys. Rev. B 88, 075202). Each is under its method's name: the screened hybrid HSE06; DD-PBE0, an unscreened hybrid with a share of 1/ε∞ = 0.265 of exact exchange (with ε∞ from r²SCAN in our DFT code); the meta-GGA r²SCAN; or the GGA PBEsol. With less exact exchange a trapped carrier tends to spread further. The cell has 170 sites, on r²SCAN's lattice from our DFT code, with the Γ point alone, a cutoff of 435 eV and the PAW files Al_GW, Ga_d_GW, Li_sv_GW and O. The starting structure and the spin came from an earlier search over sites, shapes and spins, in r²SCAN and HSE06 in our DFT code. HSE06 relaxed it at that spin, aiming at forces under 0.05 eV/Å. Each method was then made self-consistent at that one structure and spin, from HSE06's orbitals. The contact term includes VASP's perturbative term for the core's polarisation at O, which VASP finds with a GGA's potential in every method. It leaves out the frozen core's polarisation at Al and Ga. No zero-field splitting is given, since this method can't give one for spins on heavier atoms or on separate anions. The calculation is scalar-relativistic, with no spin–orbit coupling, and so has no g shift and no orbital term. It has no vibrations either. Nuclear spins, moments and abundances are from EasySpin's table, after Stone (IAEA INDC(NDS)-0658 and 0650).", "lab_check": "For nuclei other than transition-metal guests' own, the method passed its check against 73 measured couplings of 45 centres: HSE06's median error in a coupling's size was 7%, with 65 within 30%. DD-PBE0's was 7%, r²SCAN's 10% and PBEsol's 19%. HSE06's median error in 16 measured quadrupole couplings' sizes was 8%, and 58 of 71 centres had the point group of their source's model. Signs weren't checked, and many of the measured values were read from abstracts or from others' tables. Another 8 measured centres have no finished calculation.", "known_error": "In tests in HSE06 on a few centres, the largest coupling of the atom with the most spin changed by up to 7% in a cell twice as large (5 centres, in SiC, AlN, Si₃N₄ and HfO₂), by up to 3% with a higher cutoff and finer grids (9 centres), and by under 1% when relaxed further (10). In the first two of those tests, weaker couplings changed by up to 11% and 6%. All of those were at the Γ point. For five more centres in smaller cells of InGaZnO₄, In₂O₃ and ZnO, three of them at a mean-value point, the higher cutoff and finer grids changed none by over 4%. In narrower gaps the spin reaches further, and the errors are larger: for Se⁺ in Si, in PBEsol, 512 sites on a mesh changed the nearest Si's coupling by about 20%, and a weaker one by over a factor of two. Each PAW file was tested on a few small radicals or free ions, against all-electron X2C in PySCF in the same functional, with the coupling's operator by our own code. Each isotope below has VASP's error in a for the worst test with s-like spin, and for the worst with pure p or d spin, whose a comes from polarisation alone, where there was such a test. Those errors are percentages of the all-electron HSE06 value, and a positive one lies on the side away from zero. With p or d spin, much of r²SCAN's and PBEsol's difference from HSE06 in a is this error in the core's treatment, so b and the atoms' spins compare the functionals more fairly. The field gradients weren't tested in that way. Quadrupole couplings of B, Zn, Ga, Ge and In may be somewhat off. Searching 61 defects again, with three times the random moves, found a lower state at 7 of their 183 stable charges (4%).", "definitions": "Couplings are for H = S·A·I, with the state's whole spin S, and include the sign of the isotope's magnetic moment. The isotropic part a is the contact term. The axial part b is half of the dipolar principal value of largest size, so an axial tensor has a + 2b along its axis and a − b across it. At g = 2, 28.0 MHz splits a line by 1 mT. Vzz is the electric field gradient's principal value of largest size, and η is |Vxx − Vyy|/|Vzz|. In the methods other than HSE06, b and Vzz are from the principal values whose axes lie nearest to HSE06's. An atom's spin is the net spin, in electrons, of all the space that is nearer to it than to any other atom, so a vacancy's is shared among its neighbours. The parts by angular momentum are those within its PAW sphere, which misses much of a diffuse orbital and can take in some of a neighbour's. Places are in Å from the defect's middle. They and the axes are in the Cartesian frame of the primitive cell below. A small v is a vacancy.", "notes": ["Another state, with Sz = 1/2, was relaxed too, and in HSE06 lies 0.01 eV above this one, which is too close to tell which is the ground state. That one has opposed spins, and so is a mixture of spin states, whose own energies usually lie further apart.", "The quadrupole coupling of Al may be somewhat too small, through its PAW file.", "The quadrupole coupling of Li may be somewhat too large. "], "structure_in_HSE06": {"in_words": "One Al lies on a 6-fold site of Ga, with 6 O at 1.87 to 2.02 Å. One Li lies on a 4-fold site of Ga, with 4 O at 1.82 to 1.94 Å. Those two atoms are 3.52 Å apart.", "atoms_as_element_x_y_z_spin": ["Al -0.02 -0.79 1.58 -0.01", "Li 0.02 0.79 -1.58 -0.01", "O 1.31 0.79 -2.85 0.00", "O -1.83 -0.70 1.11 0.05", "O 0.28 -2.19 0.36 0.01", "O 1.81 -0.69 2.10 0.02", "O -0.19 -2.19 2.88 0.00", "O -1.11 -0.74 -1.88 0.82", "O -1.11 2.33 -1.86 0.82", "O 0.22 0.70 0.35 0.91", "O -0.19 0.75 2.88 0.00"]}, "spin_on_all_atoms_by_element": {"HSE06": {"Al": -0.01, "Ga": -0.05, "Li": -0.01, "O": 3.06}, "DD-PBE0": {"Al": -0.01, "Ga": -0.05, "Li": -0.01, "O": 3.06}, "r²SCAN": {"Al": -0.01, "Ga": -0.06, "Li": -0.01, "O": 3.07}, "PBEsol": {"Al": -0.01, "Ga": -0.04, "Li": -0.01, "O": 3.05}}, "isotopes": {"²⁷Al": {"I": "5/2", "γ/2π_MHz/T": 11.103, "Q_barn": 0.1466, "natural_abundance_percent": 100.0, "tests_on_radicals": {"with s-like spin": {"all_electron_a_in_HSE06_MHz": 640, "VASP's_error_percent": {"HSE06": -1, "r²SCAN": -5, "PBEsol": 0}}, "with pure p spin": {"all_electron_a_in_HSE06_MHz": -118, "VASP's_error_percent": {"HSE06": 4, "r²SCAN": 11, "PBEsol": -4}}, "VASP's_error_in_b_in_HSE06_percent": 0}}, "⁷Li": {"I": "3/2", "γ/2π_MHz/T": 16.548, "Q_barn": -0.04, "natural_abundance_percent": 92.41, "tests_on_radicals": {"with s-like spin": {"all_electron_a_in_HSE06_MHz": 385, "VASP's_error_percent": {"HSE06": -5, "r²SCAN": -7, "PBEsol": -4}}}}, "¹⁷O": {"I": "5/2", "γ/2π_MHz/T": -5.774, "Q_barn": -0.0256, "natural_abundance_percent": 0.038, "tests_on_radicals": {"with s-like spin": {"all_electron_a_in_HSE06_MHz": -275, "VASP's_error_percent": {"HSE06": 3, "r²SCAN": 15, "PBEsol": 6}}, "with pure p spin": {"all_electron_a_in_HSE06_MHz": -58.8, "VASP's_error_percent": {"HSE06": 5, "r²SCAN": 69, "PBEsol": 19}}, "VASP's_error_in_b_in_HSE06_percent": 2}}, "⁶⁹Ga": {"I": "3/2", "γ/2π_MHz/T": 10.248, "Q_barn": 0.171, "natural_abundance_percent": 60.108, "tests_on_radicals": {"with s-like spin": {"all_electron_a_in_HSE06_MHz": 1783, "VASP's_error_percent": {"HSE06": -1, "r²SCAN": -3, "PBEsol": 0}}, "with pure p spin": {"all_electron_a_in_HSE06_MHz": -310, "VASP's_error_percent": {"HSE06": 22, "r²SCAN": 31, "PBEsol": 5}}, "VASP's_error_in_b_in_HSE06_percent": -2}}}, "about_the_shells": "No symmetry was imposed on the runs. The approximate point group has those of the crystal's operations that keep the nearby atoms within 0.07 Å (0.2 Å in a flexible network, if its bonds match), and the main spins and their couplings within 15%, in HSE06 or on a mesh if one was run. Spins and tensors are averaged over it, since the supercell and its k-point often have less symmetry than the defect. Where they split like nuclei by more than that, the group found is too low. A shell is the nuclei of one element that lie about as far from the defect's middle and whose principal values match within about 5% of the largest, by symmetry or by chance. Its values are their mean, and its place, neighbours and axis are those of one of them. Only the defect's own atoms, those with the most spin and the most strongly coupled are given, and none that lies nearly as close to the defect's image in the next cell. The values are for one frozen structure, whose spin can be gathered on fewer atoms than ESR finds. A real centre that hops or tunnels between like distortions shows their average, and one on another of the host's sites may differ.", "approximate_point_group": "C1", "shells": [{"nucleus": "²⁷Al", "count": 1, "role": "the defect's own", "place_Å": "-0.02 -0.79 1.58", "from_the_nearest_atom_with_the_most_spin_Å": 1.94, "neighbours": "6 O at 1.87 to 2.02 Å", "spin_on_each_atom": {"HSE06": -0.007, "DD-PBE0": -0.007, "r²SCAN": -0.008, "PBEsol": -0.006}, "spin_in_its_sphere_in_HSE06": {"s": -0.003, "p": -0.005, "d": -0.001}, "isotropic_a_MHz": {"HSE06": -7.25, "DD-PBE0": -7.21, "r²SCAN": -7.5, "PBEsol": -7.36}, "axial_b_MHz": {"HSE06": 0.42, "DD-PBE0": 0.42, "r²SCAN": 0.35, "PBEsol": 0.3}, "principal_values_in_HSE06_MHz": [-7.81, -7.52, -6.41], "axis_of_b_in_HSE06": "0.01 -0.69 0.73", "quadrupole_coupling_eQVzz/h_MHz": {"HSE06": 3.23, "DD-PBE0": 3.25, "r²SCAN": 3.01, "PBEsol": 3.17}, "η_in_HSE06": 0.94}, {"nucleus": "⁷Li", "count": 1, "role": "the defect's own", "place_Å": "0.02 0.79 -1.58", "from_the_nearest_atom_with_the_most_spin_Å": 1.94, "neighbours": "4 O at 1.82 to 1.94 Å", "spin_on_each_atom": {"HSE06": -0.008, "DD-PBE0": -0.008, "r²SCAN": -0.011, "PBEsol": -0.008}, "spin_in_its_sphere_in_HSE06": {"s": -0.001, "p": -0.003}, "isotropic_a_MHz": {"HSE06": -3.25, "DD-PBE0": -3.31, "PBEsol": -2.5}, "axial_b_MHz": {"HSE06": -0.61, "DD-PBE0": -0.62, "r²SCAN": -0.57, "PBEsol": -0.5}, "principal_values_in_HSE06_MHz": [-4.48, -2.81, -2.46], "axis_of_b_in_HSE06": "0.95 -0.03 -0.32", "quadrupole_coupling_eQVzz/h_MHz": {"HSE06": 0.18, "DD-PBE0": 0.18, "r²SCAN": 0.17, "PBEsol": 0.15}}, {"nucleus": "¹⁷O", "count": 1, "role": "the one with the most spin in HSE06", "place_Å": "0.22 0.70 0.35", "neighbours": "1 Al at 1.94 Å, 1 Li at 1.94 Å and 1 Ga at 2.05 Å", "spin_on_each_atom": {"HSE06": 0.913, "DD-PBE0": 0.919, "r²SCAN": 0.859, "PBEsol": 0.722}, "spin_in_its_sphere_in_HSE06": {"s": 0.013, "p": 0.719}, "isotropic_a_MHz": {"HSE06": -16.6, "DD-PBE0": -17.0, "r²SCAN": -33.9, "PBEsol": -8.87}, "core's_part_of_a_in_HSE06_MHz": 38.0, "axial_b_MHz": {"HSE06": -44.3, "DD-PBE0": -44.6, "r²SCAN": -41.9, "PBEsol": -33.4}, "principal_values_in_HSE06_MHz": [-105, 28.2, 27.3], "axis_of_b_in_HSE06": "1.00 0.00 0.05", "quadrupole_coupling_eQVzz/h_MHz": {"HSE06": -15.0, "DD-PBE0": -15.1, "r²SCAN": -13.8, "PBEsol": -10.2}, "η_in_HSE06": 0.19}, {"nucleus": "¹⁷O", "count": 1, "place_Å": "-1.11 -0.74 -1.87", "from_the_nearest_atom_with_the_most_spin_Å": 2.97, "neighbours": "2 Ga at 1.90 to 2.01 Å and 1 Li at 1.92 Å", "spin_on_each_atom": {"HSE06": 0.819, "DD-PBE0": 0.829, "r²SCAN": 0.748, "PBEsol": 0.64}, "spin_in_its_sphere_in_HSE06": {"s": 0.014, "p": 0.666}, "isotropic_a_MHz": {"HSE06": -20.4, "DD-PBE0": -20.8, "r²SCAN": -34.4, "PBEsol": -11.0}, "core's_part_of_a_in_HSE06_MHz": 35.7, "axial_b_MHz": {"HSE06": -41.7, "DD-PBE0": -42.2, "r²SCAN": -38.4, "PBEsol": -31.9}, "principal_values_in_HSE06_MHz": [-104, 21.5, 21.1], "axis_of_b_in_HSE06": "-0.24 0.05 0.97", "quadrupole_coupling_eQVzz/h_MHz": {"HSE06": -12.3, "DD-PBE0": -12.5, "r²SCAN": -10.7, "PBEsol": -7.96}, "η_in_HSE06": 0.52}, {"nucleus": "¹⁷O", "count": 1, "place_Å": "-1.11 2.33 -1.86", "from_the_nearest_atom_with_the_most_spin_Å": 3.05, "neighbours": "2 Ga at 1.89 to 2.01 Å and 1 Li at 1.93 Å", "spin_on_each_atom": {"HSE06": 0.819, "DD-PBE0": 0.829, "r²SCAN": 0.747, "PBEsol": 0.639}, "spin_in_its_sphere_in_HSE06": {"s": 0.013, "p": 0.665}, "isotropic_a_MHz": {"HSE06": -20.2, "DD-PBE0": -20.7, "r²SCAN": -34.2, "PBEsol": -10.8}, "core's_part_of_a_in_HSE06_MHz": 35.7, "axial_b_MHz": {"HSE06": -41.7, "DD-PBE0": -42.2, "r²SCAN": -38.4, "PBEsol": -32.0}, "principal_values_in_HSE06_MHz": [-104, 21.6, 21.3], "axis_of_b_in_HSE06": "-0.24 -0.04 0.97", "quadrupole_coupling_eQVzz/h_MHz": {"HSE06": -12.2, "DD-PBE0": -12.5, "r²SCAN": -10.7, "PBEsol": -7.92}, "η_in_HSE06": 0.51}, {"nucleus": "¹⁷O", "count": 1, "place_Å": "-0.59 2.32 -4.28", "from_the_nearest_atom_with_the_most_spin_Å": 4.98, "neighbours": "3 Ga at 1.85 to 2.00 Å", "spin_on_each_atom": {"HSE06": 0.14, "DD-PBE0": 0.134, "r²SCAN": 0.172, "PBEsol": 0.202}, "spin_in_its_sphere_in_HSE06": {"s": 0.005, "p": 0.125}, "isotropic_a_MHz": {"HSE06": -12.2, "DD-PBE0": -12.2, "r²SCAN": -14.2, "PBEsol": -9.15}, "core's_part_of_a_in_HSE06_MHz": 6.98, "axial_b_MHz": {"HSE06": -8.27, "DD-PBE0": -7.95, "r²SCAN": -9.82, "PBEsol": -10.9}, "principal_values_in_HSE06_MHz": [-28.7, -3.93, -3.84], "axis_of_b_in_HSE06": "-0.23 0.01 0.97", "quadrupole_coupling_eQVzz/h_MHz": {"HSE06": 3.17, "DD-PBE0": 3.29, "r²SCAN": 2.51, "PBEsol": 2.09}, "η_in_HSE06": 0.11}, {"nucleus": "¹⁷O", "count": 1, "place_Å": "-0.59 -0.74 -4.29", "from_the_nearest_atom_with_the_most_spin_Å": 4.93, "neighbours": "3 Ga at 1.85 to 2.01 Å", "spin_on_each_atom": {"HSE06": 0.14, "DD-PBE0": 0.134, "r²SCAN": 0.172, "PBEsol": 0.202}, "spin_in_its_sphere_in_HSE06": {"s": 0.005, "p": 0.125}, "isotropic_a_MHz": {"HSE06": -12.1, "DD-PBE0": -12.1, "r²SCAN": -14.2, "PBEsol": -9.1}, "core's_part_of_a_in_HSE06_MHz": 6.97, "axial_b_MHz": {"HSE06": -8.27, "DD-PBE0": -7.95, "r²SCAN": -9.82, "PBEsol": -10.9}, "principal_values_in_HSE06_MHz": [-28.7, -3.91, -3.83], "axis_of_b_in_HSE06": "-0.23 -0.01 0.97", "quadrupole_coupling_eQVzz/h_MHz": {"HSE06": 3.24, "DD-PBE0": 3.35, "r²SCAN": 2.57, "PBEsol": 2.15}, "η_in_HSE06": 0.11}, {"nucleus": "⁶⁹Ga", "count": 1, "place_Å": "-0.07 3.86 -1.45", "from_the_nearest_atom_with_the_most_spin_Å": 3.64, "neighbours": "4 O at 1.82 to 1.89 Å", "spin_on_each_atom": {"HSE06": -0.006, "DD-PBE0": -0.006, "r²SCAN": -0.007, "PBEsol": -0.004}, "spin_in_its_sphere_in_HSE06": {"s": -0.005, "p": -0.01, "d": 0.005}, "isotropic_a_MHz": {"HSE06": -26.2, "DD-PBE0": -26.1, "r²SCAN": -26.9, "PBEsol": -24.3}, "axial_b_MHz": {"HSE06": 0.41, "DD-PBE0": 0.41, "r²SCAN": 0.45, "PBEsol": 0.46}, "principal_values_in_HSE06_MHz": [-26.8, -26.4, -25.4], "axis_of_b_in_HSE06": "-0.22 -0.15 0.96", "quadrupole_coupling_eQVzz/h_MHz": {"HSE06": 23.8, "DD-PBE0": 24.1, "r²SCAN": 21.0, "PBEsol": 18.0}, "η_in_HSE06": 0.99}], "agreement_between_methods": {"about": "Each is against HSE06. The overlap is 1 − Σ|s − s′|/Σ(|s| + |s′|) over all atoms, and is 1 where their spins are the same. The counts and the mean are over the shells above that have a principal value of 5 MHz or more in HSE06, and the mean is of the changes' sizes, in the principal value whose axis lies nearest to that of HSE06's largest. DD-PBE0 has nearly HSE06's share of exact exchange in this host, so their agreement is little test.", "DD-PBE0": {"overlap_of_the_atoms'_spins": 0.99, "shells_with_the_same_sign_of_a": "7 of 7", "same_strongest_shell": true, "mean_change_in_the_largest_principal_value_percent": 1}, "r²SCAN": {"overlap_of_the_atoms'_spins": 0.93, "shells_with_the_same_sign_of_a": "7 of 7", "same_strongest_shell": true, "mean_change_in_the_largest_principal_value_percent": 10}, "PBEsol": {"overlap_of_the_atoms'_spins": 0.82, "shells_with_the_same_sign_of_a": "7 of 7", "same_strongest_shell": true, "mean_change_in_the_largest_principal_value_percent": 15}}, "host_crystal": {"space_group": "C2/m", "primitive_cell_Å": ["0.0000 3.0398 0.0000", "-1.3888 0.0000 5.6410", "6.1283 -1.5199 0.0022"], "supercell_matrix": [[-2, -2, -1], [-4, 1, 0], [1, -1, -2]], "nearest_image_Å": 12.6}, "run_times": ["a rough start in PBEsol or PBEsol+U, an HSE06 relaxation, and the couplings in HSE06 and then in the three other methods, in VASP (170 atoms): 8,170 s on 32 vCPUs (AMD EPYC).", "a rough start in PBEsol or PBEsol+U and an HSE06 relaxation of the other state, in VASP (170 atoms): 4,307 s on 32 vCPUs (AMD EPYC)."]}